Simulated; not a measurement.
{"step": "SiH3N(CH3)2* → SiH2N(CH3)2* + H*", "covered_by": "F*, 8 in the cell, or 5.1 a nm²", "face": "PtSi(011)", "about": "Part of a network of reactions for the thermal atomic layer deposition of PtSi on itself. The slab was cut from the crystal at rev-vdW-DF2's lattice (a = 5.657, b = 3.626, c = 5.967 Å), and is 8.2 Å thick, with its lowest 50% of atoms held and Si outermost. In rev-vdW-DF2 it had the lowest surface energy of 37 endings of 9 low-index faces that aren't polar, each in its smallest cell, at chemical potentials midway between those of the film's equilibria with its two neighbouring solids. In rev-vdW-DF2's tests of this slab with Cl, CO and an adatom, a finer k-mesh than the energies' moved an energy of adsorption by up to 0.02 eV (1.4%), and more held layers by 0.11 eV (9.7%), where the percentages are of those energies' mean size.", "method": "Plane-wave PAW DFT in our DFT code. rev-vdW-DF2 made the structures and vibrations, from starts that learned potentials proposed, and r²SCAN+rVV10, optB88-vdW and RPBE are single points on those structures. optB88-vdW is close kin to rev-vdW-DF2, so their agreement shows little. RPBE has no dispersion, so it binds large fragments too weakly, to the slab and to each other. A star marks what is adsorbed. Energies are electronic, with no zero-point energy unless they say so. PET-MAD ran with D3 dispersion. The slab is Pt48Si48, with its lowest 48 atoms held, in a cell of 1.58 nm² by 27.5 Å, with a dipole correction. Its k-mesh is 2×2 shifted for structures and 2×2 shifted for energies, which are extrapolated from a Gaussian smearing of 0.2 eV. Each energy had a search for lower electronic states. rev-vdW-DF2's also tested for a magnet, and the other methods have spin only where it found one. In a bond or a structure the slab's atoms are marked (s) and the layer's (l), and z is from the slab's highest atom under the layer alone. Atoms count as bonded within 1.22 times the sum of their covalent radii plus 0.1 Å, and hollows of different stacking aren't told apart. Wavenumbers are with the slab held still, so by the reduced mass the stretch of a bond to one of its atoms is too low, by up to about half where that atom is much the lighter. The layer is held still too, so the stretch of a heavy atom's bond to one of its light atoms can be several times too low. The layer's copies are spectators, and whatever the equation names is added to them. Every structure has that same count, which stay whole on the slab but are arranged anew, and its energy is taken against the layer alone, as its own search arranged it, which needn't be the lowest way. What is added can squeeze the spectators into the rest of a small cell, which can cost more than on a wide face at this coverage. Only a metal atom that is added, bare or in a complex, may bond to spectators, and not if one of its ligands is their like. Any other bond to one counts as another species, and so as another step. Whether such a layer would form, or last at a process's temperature, isn't tested here. Each reactant and product is at its lowest found, in a cell of its own with the whole layer. But SiH3N(CH3)2* was sought by landing the free molecule, so a lower form may lie behind a barrier. A path may pass through such a form, and the values still count from the given one.", "the_layer_alone_in_rev-vdW-DF2": {"copies_by_their_bonds": {"F to 1 Si": 8}}, "search": "The learned potential PET-MAD began 18 scans and 40 guesses with the bonds half made, tried tops in 96 further arrangements of the spectators, and refined the lowest. DFT tried 3 of its lowest paths, and a lower one may exist. Moves between sites, of the spectators too, are taken to be faster than the step.", "known_errors": ["Against 15 barriers of small molecules on Ru, Rh, Ir and NiAl, derived from measurements (three are those of functionals that match molecular beams, one of them RPBE), the mean absolute error was 0.41 eV (46% of the mean size) in rev-vdW-DF2, 0.50 (55%) in r²SCAN+rVV10, 0.35 (39%) in optB88-vdW and 0.16 (18%) in RPBE. On average rev-vdW-DF2 put the 7 from the gas 0.56 eV (77%) too low, the 5 splittings on the surface 0.29 eV (31%) too low and the 3 recombinations 0.28 eV (22%) too high. In rev-vdW-DF2, 29 differences between them of over 0.2 eV (0.87 on average) were 58% off, and 86% had the right sign. So rev-vdW-DF2 missed our pass mark (0.2 eV and 25%, with differences under 50% off and 85% right in sign). RPBE met it. Trends between faces are barely tested. No measured case had a halogen, a precursor or a large ligand, or was on Mo or a silicide.", "That check is of clean faces. Among spectators only two values were checked, water's binding among O on Ru and CO's barrier to burning among O on Rh (with 0.44 of a layer, against the measured 0.5), and the mean absolute error was 0.18 eV (20% of the mean size) in rev-vdW-DF2, 0.33 (37%) in r²SCAN+rVV10, 0.18 (21%) in optB88-vdW and 0.27 (30%) in RPBE. These are too few for a pass.", "A lower arrangement may exist. A fragment that is no step's reactant has seldom had such a start.", "Of 161 random states and tops on covered faces, a search twice as long from another seed found one lower by over 0.1 eV for 29 (18%), by 1.12 eV at most, and only a higher one for 25. It found one for 1 of the 2 that had none.", "In 14 random cases with no spin in the narrower cells, VASP's r²SCAN+rVV10 gave the saddles' heights over their two ends within 0.008 eV of this program's on average (1.0% of their mean size), and 0.04 eV at worst."], "outcome": "The top is a saddle that was converged on DFT's forces, with a negative curvature along its mode. DFT relaxations from its two sides gave the structures before and after it. Those could stop at 0.05 eV/Å, so either may be a shelf and no true minimum. It's the highest point of a path of several stages, not all of which DFT followed. The Si–H distance is already 1.91 Å in the minimum before this saddle, which is past what counts as a bond. DFT also followed that first stretch, and its top lies 0.20 eV lower in rev-vdW-DF2.", "top_above_the_reactants_eV": {"covered": {"rev-vdW-DF2": 0.4, "r²SCAN+rVV10": 0.43, "optB88-vdW": 0.43, "RPBE": 1.01, "range": "0.61 eV, 107% of their mean size (0.03 eV without RPBE)"}, "clean": {"rev-vdW-DF2": 0.34, "r²SCAN+rVV10": 0.34, "optB88-vdW": 0.42, "RPBE": 0.47}}, "top_above_the_free_molecule_eV": {"covered": {"rev-vdW-DF2": -0.3, "r²SCAN+rVV10": -0.36, "optB88-vdW": -0.35, "RPBE": 1.11, "range": "1.47 eV, 277% of their mean size (0.06 eV without RPBE)", "signs": "differ, but only by RPBE's"}, "clean": {"rev-vdW-DF2": -1.05, "r²SCAN+rVV10": -1.29, "optB88-vdW": -1.0, "RPBE": 0.17}}, "rise_of_the_top_from_the_clean_face_eV": {"rev-vdW-DF2": 0.74, "r²SCAN+rVV10": 0.93, "optB88-vdW": 0.65, "RPBE": 0.94, "range": "0.29 eV, 36% of their mean size (0.28 eV without RPBE)", "signs": "agree"}, "rates": {"about": "By transition-state theory, at kT/h over the highest in free energy of the top and the two sides, with no tunnelling, diffusion or count of equivalent paths. Where two fragments meet, a constant is per site, and is to be multiplied by both coverages. The adsorbate's atoms vibrate harmonically on a rigid slab, with imaginary modes and those under 50 cm⁻¹ raised to that, which understates the entropy of what is loosely bound. They leave out the layer's own vibrations and the entropy of its arrangements. The products apart have no energy here, so no rise to them is counted.", "°C": [200, 300, 400], "forward": {"rev-vdW-DF2_zero_point_change_to_the_top_eV": 0.0, "rev-vdW-DF2_prefactor_over_the_top_at_300_°C_per_s": "4.1e+11", "log10_rate_constant_per_s": {"rev-vdW-DF2": [7.4, 8.1, 8.6], "r²SCAN+rVV10": [7.0, 7.9, 8.4], "optB88-vdW": [7.1, 7.9, 8.4], "RPBE": [0.9, 2.7, 4.1], "range": [6.5, 5.4, 4.5], "range_without_RPBE": [0.4, 0.2, 0.2]}}, "from_the_gas": {"about": "Of an ideal gas that is trapped at every collision, and then either leaves or takes this step, on 15 sites a nm². It assumes a free way to where the path begins, which may be a ready hole in the layer, so the real chance may be orders of magnitude lower.", "collisions_per_site_and_s_at_10_Pa": [9300.0, 8500.0, 7800.0], "log10_chance_per_collision_if_the_way_in_is_free": {"rev-vdW-DF2": [-3.3, -3.6, -3.9], "r²SCAN+rVV10": [-2.7, -3.2, -3.5], "optB88-vdW": [-2.7, -3.2, -3.5], "RPBE": [-18.3, -16.0, -14.4], "range": [15.6, 12.8, 10.9], "range_without_RPBE": [0.6, 0.4, 0.4]}}}, "in_rev-vdW-DF2": {"apart": {"SiH3N(CH3)2*": "H to 1 Pt", "H*": "H to 1 Pt"}, "along_the_path": {"before": {"eV_against_the_top_on_the_structures_mesh": -0.23, "parting_Si10–H13_Å": 1.91, "bonded": "N to 1 Si; Si to 1 Pt and 1 Si; H to 1 Pt"}, "top": {"eV_against_the_top_on_the_structures_mesh": 0.0, "parting_Si10–H13_Å": 2.23, "bonded": "N to 1 Si; Si to 1 Pt and 1 Si; H to 1 Pt"}, "after": {"eV_against_the_top_on_the_structures_mesh": -0.71, "parting_Si10–H13_Å": 3.6, "bonded": "N to 1 Si; Si to 1 Pt and 1 Si; H to 1 Pt"}}, "at_the_top": {"bonds_to_the_slab_Å": {"N5–Si(s)": [1.91], "Si10–Pt(s)": [2.39], "Si10–Si(s)": [2.79], "H13–Pt(s)": [1.63]}, "own_bonds_Å": {"C1–N5": 1.5, "N5–C6": 1.5, "N5–Si10": 1.89, "Si10–H11": 1.48, "Si10–H12": 1.49}, "bader_charge_e": 0.44, "bader_charges_e": {"C1": 0.26, "N5": -1.55, "C6": 0.26, "Si10": 2.39}, "work_function_eV": {"the_layer_alone": 6.17, "with_it": 5.02}, "wavenumbers_cm-1": "222i 74 84 136 213 224 248 265 290 311 359 452 478 511 559 709 805 866 902 989 1081 1096 1156 1207 1393 1417 1425 1437 1445 1457 1894 2171 2218 2950 2952 3027 3031 3059 3061", "to_the_nearest_spectators_Å": ["H2–F(l) 2.25", "H8–F(l) 2.38", "H11–F(l) 2.91"], "structure_Å": "C1 0.00 0.00 2.54; H2 1.06 0.26 2.63; H3 -0.45 -0.05 3.55; H4 -0.52 0.76 1.94; N5 -0.13 -1.34 1.90; C6 0.69 -2.34 2.66; H7 1.75 -2.05 2.60; H8 0.57 -3.34 2.23; H9 0.36 -2.35 3.71; Si10 -1.94 -1.86 1.71; H11 -2.65 -0.57 1.91; H12 -2.16 -2.80 2.85; H13 -2.95 -3.43 0.50; Si(s) 0.25 -1.47 0.03; Pt(s) -1.86 -2.75 -0.50; F(l) 2.94 0.89 1.56; F(l) -0.81 -5.17 1.57; F(l) -4.71 1.47 1.60"}}, "doubts": ["The barrier to getting through the layer from the gas has no estimate here, and may be what limits this step."], "notes_on_the_results": {"doubts": ["The top, with the layer, moves an atom of the slab by about 0.86 Å, so it doesn't simply lie on the face as that was cut."]}, "run_times": ["a search for a fragment's layers with the learned potential PET-MAD (120 atoms): 4,439 s on 16 vCPUs (AMD EPYC).", "anneals by molecular dynamics, and relaxations with a learned potential, and not DFT (104 atoms): 102 s on one shared H100.", "relaxations with a learned potential, and not DFT (104 atoms): 1 s on one shared H100.", "rev-vdW-DF2 relaxation of a slab in our DFT code, 3 runs (104 atoms): 104 to 238 s each on 16 vCPUs (AMD EPYC, Intel Xeon).", "rev-vdW-DF2 single point on a slab in our DFT code, with a search for lower electronic states, 4 runs (104 to 117 atoms): 37 to 448 s each on 16 vCPUs (AMD EPYC, Intel Xeon).", "a search for a fragment's poses with the learned potential PET-MAD (109 atoms): 1,189 s on 16 vCPUs (Intel Xeon).", "a search for a step's saddles with the learned potential PET-MAD, 2 runs (109 to 117 atoms): 1,294 to 1,884 s each on 16 vCPUs (AMD EPYC).", "a search for a fragment's poses among spectators with the learned potential PET-MAD (117 atoms): 364 s on 16 vCPUs (AMD EPYC).", "rev-vdW-DF2 search for a saddle and its ends in our DFT code, with the learned potential PET-MAD choosing the steps, 2 runs (117 atoms): 2,639 to 3,026 s each on 16 vCPUs (Intel Xeon).", "r²SCAN+rVV10 single point on a slab in our DFT code, with a search for lower electronic states, 2 runs (104 to 117 atoms): 185 to 341 s each on 16 vCPUs (AMD EPYC, Intel Xeon).", "optB88-vdW single point on a slab in our DFT code, with a search for lower electronic states, 2 runs (104 to 117 atoms): 48 to 69 s each on 16 vCPUs (AMD EPYC, Intel Xeon).", "RPBE single point on a slab in our DFT code, with a search for lower electronic states, 2 runs (104 to 117 atoms): 48 to 66 s each on 16 vCPUs (Intel Xeon).", "rev-vdW-DF2 force constants of an adsorbate by finite differences in our DFT code, 3 runs (117 atoms): 1,327 to 2,263 s each on 16 vCPUs (Intel Xeon)."]}